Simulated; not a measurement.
{"formula": "Mg4GaSn4", "space_group": "I4/mmm", "property": "electric field gradients and quadrupole couplings", "method": {"name": "r²SCAN", "program": "dft", "known_error": "In our tests on 74 crystals, 83 quadrupole couplings of various elements lay typically 10% from the measured ones, and within 25% four times in five, though small ones can be far off."}, "notes": ["The gradients are for atoms at rest. Vzz is the tensor's principal value of largest size. A coupling is the size of eQVzz/h, for the isotope's tabulated quadrupole moment Q (Stone, IAEA, INDC(NDS)-0833, 2021).", "Spin–orbit coupling is left out, which can move the gradients at and beside Sn. In our tests it moved some heavy elements' by next to nothing, and Bi's in Bi₂Se₃ by over half.", "The remaining notes are on the crystal's structure and ground state.", "r²SCAN puts grey tin, the reference for Sn, about 0.1 eV per atom too far below white tin, the metal (against the real difference in Mehl et al., arXiv:2010.07168). So a metal's formation energy can be about 0.1 eV too high for each Sn atom, as our fit to measured intermetallics also finds, with a wide scatter. That changes its energy above the hull only where elemental Sn is a competing phase."], "caution": "Some of these results are doubtful; see the notes after them.", "structure": {"cell": {"a": 9.721, "c": 4.398}, "sites": [["Mg", "8h", 0.3372, 0.3372, 0], ["Ga", "2a", 0, 0, 0], ["Sn", "8i", 0.3137, 0, 0]], "relaxed_in": "r²SCAN", "starting_structure": "a calculated one from the Alexandria database"}, "values": {"sites": {"Mg": {"Vzz_1e21_V_per_m2": 0.3, "asymmetry": 0.33, "isotope": "25Mg", "quadrupole_coupling_size_MHz": 1.46, "highest_NQR_line_MHz": 0.429}, "Ga": {"Vzz_1e21_V_per_m2": -1.4, "asymmetry": 0.0, "Vzz_axis": "along c", "isotope": "69Ga", "quadrupole_coupling_size_MHz": 5.78, "highest_NQR_line_MHz": 2.89}, "Sn": {"Vzz_1e21_V_per_m2": 7.02, "asymmetry": 0.59}}}, "ground_state": {"method": "r²SCAN", "program": "dft", "energy_above_hull_meV_per_atom": 172, "magnetic_order": "none"}, "notes_on_the_results": {"notes": ["At Ga, a coarser mesh of k-points changes the gradient by 9%.", "By Löwdin's projections, Ga's p orbital along the axis of Vzz holds 1.08 electrons, and the two across it 0.80 each on average. These counts move charge from anions to cations, so they compare only between sites with like neighbours, and to about 0.03 electron. In our tests such counts followed large changes of a gradient, but not always those of about 10%.", "At Mg and Sn, a coarser mesh of k-points may change the gradient by up to a quarter, or by 0.04 × 10²¹ V/m² where it is small.", "The remaining notes are on the crystal's structure and ground state.", "The crystal's relaxation began in space group I4/m with 9 atoms in the primitive cell, and ended within 0.03 Å of the higher symmetry of space group I4/mmm."]}, "run_times": {"this_property": ["r²SCAN single point with electric field gradients, 2 runs (9 atoms): 11 s (1,029 k-points) and 14 s (2,187 k-points) on 16 vCPUs (AMD EPYC).", "r²SCAN single point (9 atoms, 648 k-points): 12 s on 16 vCPUs (AMD EPYC).", "Together these used 9.9 vCPU-minutes."]}}